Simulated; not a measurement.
{"formula": "VCr2AlB4", "space_group": "Pmmm", "property": "surface energy and work function", "of": {"face": "(1 0 0)", "terminations": ["Cr2B2, with VAlB2 at 1.47 Å beneath it as cut", "VAlB2, with Cr2B2 at 1.47 Å beneath it as cut"]}, "method": {"name": "r²SCAN on a slab", "program": "dft", "known_error": "In our r²SCAN tests on four faces of Fe and Ni, work functions were 0.25 to 1.0 eV too low, and Fe's mean surface energy matched measurement; other magnets' are untested."}, "notes": ["The slab was started in the crystal's magnetic order, and no other was tried at the face.", "The surface stress is rough: in our test on one face of a metal, it went from 0.8 to 1.9 N/m with the mesh and the thickness.", "The moments are sizes, for each element's outermost atoms, however deep those lie. Each is within a sphere whose radius is about 0.4 of its atom's shortest bond, so a change in that bond at the face changes the value by that alone.", "The cut breaks 16.6 Cr–Al (2.64 Å), 16.6 Cr–B (2.19 Å), 16.6 V–B (2.27 Å), 8.3 B–B (1.73 Å), 8.3 Cr–Cr (2.94 Å), 8.3 V–Cr (2.84 Å) and 4.2 V–V (2.94 Å) bonds per nm², for the two new faces together.", "The slab's two sides differ, so its energy and stress are their means, and any pair of numbers is in the order of the terminations.", "The slab is bare and stoichiometric. A learned potential (PET-OMat) chose its cut and starting positions, from which r²SCAN relaxed it, with its middle held. A reconstruction may have been missed, and no other thickness was tried.", "The remaining notes are on the crystal's structure and ground state.", "r²SCAN can give a metal moments that are too large, or that the real one lacks, and can choose the wrong order."], "values": {"mean_surface_energy_J_per_m2": 3.36, "work_function_eV": [4.97, 4.51], "mean_tensile_surface_stress_averaged_over_directions_N_per_m": 1.8, "outer_atoms_move_out_from_slab_middle_A": [{"Cr": -0.01, "B": 0.02}, {"V": -0.08, "Al": -0.09, "B": 0.01}], "moment_within_spheres_of_topmost_atoms_μB": [{"Cr": 2.66}, {"Cr": 1.16}], "their_moment_within_spheres_in_the_crystal_μB": [{"Cr": 1.2}, {"Cr": 1.2}]}, "structure": {"cell": {"a": 2.944, "b": 2.972, "c": 8.084}, "sites": [["V", "1a", 0, 0, 0], ["Cr", "2s", 0.5, 0, 0.301], ["Al", "1g", 0, 0.5, 0.5], ["B", "2r", 0, 0.5, 0.2213], ["B", "2t", 0.5, 0.5, 0.108]], "relaxed_in": "r²SCAN", "starting_structure": "a calculated one, made by putting other elements into a structure from the Materials Project or the Crystallography Open Database and relaxing it with the learned potential PET-OMat", "slab": {"atoms": 64, "thickness_A": 11.8, "surface_cell": {"a": 5.94, "b": 8.08, "gamma": 90.0}}}, "ground_state": {"method": "r²SCAN", "program": "dft", "energy_above_hull_meV_per_atom": 0, "magnetic_order": "antiferromagnetic"}, "run_times": {"this_property": ["The learned potential PET-OMat, first guess at the structure, which DFT may not use (16 atoms): 12 s on 4 vCPUs (Intel Xeon).", "The learned potential PET-OMat, screening and relaxations of candidate slabs, 3 runs (at most 96 atoms): from 34 s (1 face) to 3.0 min (12 faces) on 16 vCPUs (Intel Xeon), summing to 4.4 min.", "r²SCAN relaxation in a fixed cell, 4 runs (spin-polarised, cell with vacuum): from 70 s (32 atoms, 81 k-points, 4 steps) to 3.8 min (64 atoms, 35 k-points, 6 steps) on 16 vCPUs (Intel Xeon), summing to 9.4 min.", "r²SCAN single point, 8 runs (spin-polarised): from 31 s (16 atoms, 1,610 k-points) to 5.9 min (64 atoms, 70 k-points, cell with vacuum) on 16 vCPUs, summing to 17 min.", "Together these used 8.3 vCPU-hours.", "These runs were for 4 cuts of its faces together."]}}